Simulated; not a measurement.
{"film": "amorphous Ga–Zn oxide (Ga:Zn = 1:2)", "defect": "one or two trapped holes", "series": "Trapped holes in amorphous Ga–Zn oxide (Ga:Zn = 1:2), from site to site", "method": "Plane-wave PAW DFT in our DFT code, at the one k-point (¼, ¼, ¼) and at the film's own fixed lattice. r²SCAN found the structures, with the middle of a smooth cutoff at 330 eV in the searches and then at 540 eV. HSE06, DD-PBE0 and HISS are single points at those structures, at 510 eV. DD-PBE0 has 1/ε∞ = 0.302 of exact exchange, by the film's calculated ε∞, and HISS is a double range-separated hybrid. An even number of electrons was relaxed without spin, and then tested for a lower magnetic state in r²SCAN, but not in the hybrids. \"HSE06, relaxed\" is no single point, but has each structure converged again in HSE06. At each charge DFT relaxed starting structures about the site. Where a first round of those gave a form of the wanted sort, with an even number of electrons, a learned potential proposed more. The lowest form of that sort was taken, which needn't be the lowest in the cell. Where hops were searched, it then settled, step by step, into any lower minimum that it reaches with its charge kept, either over less than 0.2 eV or, if that minimum is no hop away, by a way no higher than its lowest hop. The film wasn't annealed about it. No atom comes or goes, and charge 0 is the perfect film. At +2 two O are bonded, as a peroxide. The first starts lay within about 3.5 Å of the chosen O, and were followed wherever they relaxed to. At +1 one hole is trapped, within 4.2 Å of the chosen O, and may lie on other atoms. A single hole counts as trapped if two atoms have at least 0.45 of its spin in r²SCAN, by Hirshfeld's moments. r²SCAN tends to spread a hole, and to distort the film too little about it. It may find none where a hybrid would, and the hybrids' single points may bind one too weakly. That, or a missed form, would make the correlation energy U too low. So a hole was also relaxed in HSE06 directly, with the metals pushed back from one O near the defect, and the spin set there. It began from r²SCAN's lowest minimum, or from the form with no hole, and r²SCAN's starts may include its result. In \"HSE06, relaxed\", levels and comparisons between sites take the lower of the two forms, unless that hole went over 4.2 Å away. Where it's over 0.1 eV the lower, those comparisons leave out the other methods' values that involve this charge, as a film's means always do. They leave out those values in every method where HSE06's hole didn't stay at the defect, and r²SCAN's lies over 0.2 eV above one that spread or went elsewhere. A formation energy has the Fermi level at the same method's conduction edge and has Kumagai and Oba's correction for a charge's images. A level (q/q′) is the Fermi level at which those charges' lowest forms tie. Unless they say otherwise, levels are counted from the same method's conduction edge in the perfect cell, with its atoms at rest, so a positive one is in the band. The valence edge is that cell's highest filled level, and a level under it means that the holes would rather be in the band. Two charges' forms may lie at different places, and what is calculated from both then includes the energy of that move. The edges are from a 2×2×2 mesh through Γ. Electrons that spread over more than a quarter of the atoms are the band's, and give no value. Atoms' charges and spins, lengths and harmonic wavenumbers are r²SCAN's, the last with all but the defect's own atoms held. A free energy adds the ideal gases, those atoms' modes and an O₂'s spin states, less the chosen O's three modes for each O of the film that those atoms include or replace, and no other change in the film's vibrations or edges. To see whether the glass itself had relaxed, each of r²SCAN's forms was undone and relaxed, which can miss a gain. A form one hop away wasn't, and may include one. It's the end of a hop that was recorded, and others may end lower. In, Ga and Zn count as bonded to O, F or N within 2.65, 2.35 and 2.5 Å, and to Cl within 0.35 more. Two anions are bonded within 2.1 Å, or 2.3 with Cl. A metal's count of O leaves out an added O₂. Its bond to O is broken or made if it passes that length by 0.15 Å on both sides. Coordinates are in Å from the middle of the defect's anions, or from the O that has most of a lone hole, as are a form's distances to the chosen site and to other forms. The film's change leaves out any atom that is added or taken out, with its bonds.", "film's_making": "The film is modelled by 7 cubic, periodic and stoichiometric cells of 156 atoms, with no surface and no hydrogen of their own. A learned potential cooled each from a melt, at 30 K/ps from 1,900 to 700 K, at no pressure. Most compositions were cooled more slowly, but those like this one then tend to crystallise. 1 more of this film's cells was dropped for beginning to crystallise. r²SCAN relaxed the cells to zero pressure, though a cube keeps a shear stress of about 1 GPa, and aged them: it put a vacancy (neutral, and +2) or a proton at each O, or a hydride beside each metal atom, relaxed, undid that and relaxed again, and kept any form that was over 0.04 eV lower with no O–O or metal–metal bond. A wider search can still find lower ones. A sputtered or ALD film isn't made so, and its structure may differ.", "known_errors": "At 30 sites of ten such defects in three compositions, r²SCAN's search was repeated with up to twice the starts and other random shakes. Of their 55 forms, 51 kept their energy within 0.05 eV. The other four differed by 0.3 to 0.5 eV (20 to 35% of r²SCAN's mean gap), two each way, so a search can miss a lower form. In cells four times as large, relaxed again in r²SCAN at the lower cutoff and with no new search, 55 formation energies moved by 0.13 eV, and 39 levels by 0.12 (root mean squares; both about 9% of that gap). Those of charged added O, of two holes and of two trapped electrons moved by up to 0.5. One lone hole spread further there. At the same structures, 16 r²SCAN levels differed in VASP by 0.04 eV, and 47 formation energies by 0.08 (root mean squares; 3 and 6% of that gap). From each method's conduction edge, 27 two-electron levels of added O, and of N, F or Cl in an O's place, lay on average 0.60 eV higher in r²SCAN than in the RPA with G₀W₀'s edge, and 0.42 higher in HSE06 (20 and 14% of G₀W₀'s gap). DD-PBE0's and HISS's differed from the RPA's by 2 and 4% of it (root mean squares).", "lab_check": "No energy or level of this defect in an amorphous film was compared with a measurement, so those and their trends with composition are unchecked. We found no sound measured energy of a peroxide of In, Ga or Zn. In crystals, the enthalpies of making Li₂O₂, SrO₂ and BaO₂ from their metals' oxides and O₂ were compared with measured ones, at 298 K and with r²SCAN's harmonic modes. HSE06's were too high by 0.29 eV for each added O (a root mean square; 49% of their size), which misses our bar of 0.2 eV, DD-PBE0's by 49%, HISS's by 41% and r²SCAN's by 27%. HSE06's changes between metals were off by 17% of the measured changes, within our bar of 50%. In crystalline β-Ga₂O₃ a spin resonance is put down to a hole that traps itself on one O, though that is disputed. r²SCAN's search found none there, which is a miss. HSE06's direct relaxation was added after that, and so doesn't count, but traps one, with its level 0.14 eV (3% of the gap) over the valence edge. HSE06's gap of amorphous InGaZnO₄ is 21% under measured ones, and DD-PBE0's and HISS's are 8 to 9% over.", "cell": {"atoms": "Ga24 Zn48 O84", "side_Å": 12.67, "film's_density_g/cm³": 5.14}, "site": "cell 5, site 147, an O that was chosen for having the largest share of its cell's highest filled level in r²SCAN", "that_O_in_the_perfect_film": {"its_metals_(and_how_many_O_each_has)": "Zn at 1.94 Å (4 O), Zn at 1.95 Å (4 O), Zn at 1.99 Å (4 O), Zn at 2.04 Å (4 O)", "Bader_charge_e": -1.28, "electron's_potential_energy_over_the_mean_at_O_eV": 0.84, "atoms_within_3.5_Å_of_it_xyz": "O 0.00 0.00 0.00; Zn -0.65 -1.68 -0.72; Zn -0.61 1.22 -1.39; Zn 1.76 0.92 -0.13; Zn 0.39 -1.05 1.71; O -1.03 -2.21 1.13; O 2.65 -0.67 -0.70; O 0.02 0.38 -3.02; O 2.11 1.48 1.66; O -0.18 0.20 3.09; O 1.26 2.37 -1.56; O -2.07 2.27 -0.83"}, "cell's_gap_eV": {"r²SCAN": 1.56, "HSE06": 2.77, "DD-PBE0": 3.98, "HISS": 3.66, "HSE06, relaxed": 2.79}, "calculated_static_permittivity_in_the_correction": 10.6, "charges": [{"charge": "+2", "starting_structures": "44, of which 4 shared their charge with a band, or had no bond to hold it", "it_is": "a peroxide ion", "bonds": ["O–O at 1.487 Å"], "its_anions": [{"atom": "O", "its_metals_(and_how_many_O_each_has)": "Ga at 1.99 Å (5 O), Zn at 2.01 Å (3 O)", "Bader_charge_e": -0.72}, {"atom": "O", "its_metals_(and_how_many_O_each_has)": "Zn at 2.05 Å (4 O), Zn at 2.18 Å (4 O), Zn at 2.19 Å (4 O)", "Bader_charge_e": -0.7}], "from_the_chosen_site_Å": 2.03, "film's_change": {"furthest_move": "O by 1.83 Å", "move_over_0.5_Å": "2 O and 2 Zn", "bonds_broken": "3 Zn–O", "bonds_made": "1 Zn–O"}, "atoms_within_3.5_Å_xyz": "O 0.43 0.46 -0.40; O -0.43 -0.46 0.40; Zn 0.10 2.28 0.38; Zn 0.83 -2.02 0.83; Ga 2.23 -0.01 -1.11; Zn -2.40 -1.24 -0.13; Zn -1.16 -0.47 2.46; O 2.48 -1.60 -0.09; O 0.29 2.19 2.19; O 1.57 1.46 -2.34; O -1.79 1.02 -2.47; O 0.18 -1.87 2.62; O -1.64 -2.46 -1.38; Ga -0.18 1.93 -2.64; O -0.64 3.13 -1.13", "its_own_atoms'_wavenumbers_cm⁻¹": [835, 499, 351, 313, 305, 234], "formation_energy_eV": {"r²SCAN": 4.11, "HSE06": 4.72, "DD-PBE0": 5.8, "HISS": 5.68, "HSE06, relaxed": 4.71}, "of_which_the_images'_correction_in_r²SCAN_eV": 0.59}, {"charge": "+1", "starting_structures": "11, of which 1 trapped their charge on other atoms", "atoms_with_at_least_0.1_of_the_hole's_spin": [{"atom": "O", "its_metals_(and_how_many_O_each_has)": "Zn at 1.95 Å (4 O), Zn at 1.99 Å (4 O), Zn at 2.00 Å (4 O), Zn at 2.11 Å (4 O)", "Bader_charge_e": -1.12, "spin": 0.3}, {"atom": "O", "its_metals_(and_how_many_O_each_has)": "Ga at 1.85 Å (5 O), Zn at 1.94 Å (4 O), Zn at 1.96 Å (4 O)", "Bader_charge_e": -1.16, "spin": 0.22, "from_the_first_Å": 2.67}, {"atom": "O", "its_metals_(and_how_many_O_each_has)": "Zn at 1.96 Å (4 O), Zn at 1.97 Å (4 O), Ga at 2.00 Å (5 O), Zn at 2.10 Å (5 O)", "Bader_charge_e": -1.24, "spin": 0.11, "from_the_first_Å": 5.07}], "from_the_chosen_site_Å": 0.15, "film's_change": {"furthest_move": "O by 0.15 Å"}, "atoms_within_3.5_Å_xyz": "O 0.00 0.00 0.00; Zn -0.76 -1.68 -0.65; Zn -0.71 1.28 -1.36; Zn 1.71 1.03 -0.05; Zn 0.31 -1.02 1.82; O 2.54 -0.65 -0.55; O -1.15 -2.11 1.21; O -0.09 0.43 -2.96; O 1.17 2.40 -1.48; O 2.00 1.54 1.74; O -0.29 0.27 3.13; O -2.16 2.28 -0.75; O 0.14 -2.97 -1.79", "formation_energy_eV": {"r²SCAN": 1.76, "HSE06": 2.55, "DD-PBE0": 3.18, "HISS": 3.19, "HSE06, relaxed": 2.38}, "of_which_the_images'_correction_in_r²SCAN_eV": 0.14, "the_hole_as_it_relaxed_in_HSE06_directly,_with_that_method's_lengths_and_spins": {"atoms_with_at_least_0.1_of_the_hole's_spin": [{"atom": "O", "its_metals_(and_how_many_O_each_has)": "Zn at 2.02 Å (4 O), Zn at 2.09 Å (4 O), Zn at 2.13 Å (4 O), Zn at 2.26 Å (4 O)", "spin": 0.77}, {"atom": "O", "its_metals_(and_how_many_O_each_has)": "Ga at 1.86 Å (5 O), Zn at 1.93 Å (4 O), Zn at 1.99 Å (4 O)", "spin": 0.12, "from_the_first_Å": 2.55}], "from_the_chosen_site_Å": 0.21, "from_the_other_charges'_forms_Å": {"+2": 1.8}, "film's_change": {"furthest_move": "Zn by 0.24 Å"}, "formation_energy_eV": {"HSE06, relaxed": 2.38}}}], "between_the_charges'_forms_in_r²SCAN_Å": {"+2 and +1": 1.9}, "levels_from_the_conduction_edge_eV": {"(+2/0)": {"r²SCAN": -2.05, "HSE06": -2.36, "DD-PBE0": -2.9, "HISS": -2.84, "HSE06, relaxed": -2.35}, "(+2/+1)": {"r²SCAN": -2.35, "HSE06": -2.17, "DD-PBE0": -2.62, "HISS": -2.49, "HSE06, relaxed": -2.33}, "(+1/0)": {"r²SCAN": -1.76, "HSE06": -2.55, "DD-PBE0": -3.18, "HISS": -3.19, "HSE06, relaxed": -2.38}}, "those_levels_over_the_valence_edge_eV": {"(+2/0)": {"r²SCAN": -0.5, "HSE06": 0.41, "DD-PBE0": 1.08, "HISS": 0.82, "HSE06, relaxed": 0.44}, "(+2/+1)": {"r²SCAN": -0.79, "HSE06": 0.6, "DD-PBE0": 1.36, "HISS": 1.17, "HSE06, relaxed": 0.46}, "(+1/0)": {"r²SCAN": -0.2, "HSE06": 0.22, "DD-PBE0": 0.8, "HISS": 0.47, "HSE06, relaxed": 0.42}}, "correlation_energy_U,_the_second_electron's_level_less_the_first's_eV": {"r²SCAN": 0.6, "HSE06": -0.38, "DD-PBE0": -0.56, "HISS": -0.71, "HSE06, relaxed": -0.04}, "notes": ["In r²SCAN the level (+2/0) is under the valence edge, so that charge's holes would rather be in the band.", "In r²SCAN the level (+2/+1) is under the valence edge, so that charge's holes would rather be in the band.", "In r²SCAN the level (+1/0) is under the valence edge, so that charge's holes would rather be in the band."], "note_on_the_runs": "A run of rough relaxations has up to four, with the time of all and the steps of the longest.", "run_times": ["rough r²SCAN relaxations of a search, in our DFT code, 32 runs (156 atoms): 55 to 4,045 s each on 4 vCPUs (AMD EPYC, Intel Xeon).", "relaxations with a learned potential, and not DFT (156 atoms): 6 s on one shared H100.", "r²SCAN relaxation and single point, in our DFT code, 3 runs (156 atoms): 117 to 1,707 s each on 8 vCPUs (AMD EPYC, Intel Xeon).", "single points in HSE06, DD-PBE0, HISS, with the search for lower states, in our DFT code, 3 runs (156 atoms): 43 to 126 s each on one H100.", "HSE06 relaxation and single point, in our DFT code, 4 runs (156 atoms): 21 to 57 s each on one H100.", "r²SCAN force constants by finite differences, in our DFT code, 2 runs (156 atoms): 219 to 376 s each on 8 vCPUs (AMD EPYC).", "single points in r²SCAN, HSE06, DD-PBE0, HISS, with the search for lower states, in our DFT code (156 atoms): 116 s on one H100.", "single points in HSE06, with the search for lower states, in our DFT code (156 atoms): 42 s on one H100."]}